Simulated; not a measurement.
{"material": "amorphous SiO₂/largely crystalline HfO₂ with an oxide layer of 75% Mg and 25% Ba", "family": "dipole layers between amorphous silica and largely crystalline hafnia", "design": {"dopant": "Mg", "codopant": "Ba", "share": 25}, "added_cations_1e14_per_cm2": {"Ba": 1.81, "Mg": 5.44}, "method": "Learned potentials made this structure. NEP89 quenched the two films, and PET-MAD relaxed them, and then, with every mass set to 25 u, melted the middle of the stack at 5000 K, held it at 3200 K for 4.5 ps, cooled it to 1400 K in 9 ps and then to 100 K, and relaxed it. r²SCAN at 500 eV (PAW, Γ point, dipole correction) then relaxed it for up to 12 steps, towards 0.12 eV/Å. Atoms tagged 0 stayed where the potentials put them, and those tagged 2 moved as one body. The undoped stacks' and crystalline oxides' values were calculated beforehand in the DFT code, with the same PAW files. A threshold shift is the vacuum step of a blank, which is the same stack with a layer of HfO₂, less this stack's.", "check_against_measurements": "This method missed its check: for six elements, differences between mean shifts were 0.32 V off, where 0.25 was allowed and predicting no change gives 0.44. That supports a large change's direction, and not its size. The other quantities are unchecked. No measured shift was compared for Ba.", "limits": "There is no silicon channel, gate metal or fixed charge, and the layer was put at the interface by hand. The potentials have no explicit long-range electrostatics. PET-MAD's energies favour large dipoles more than r²SCAN's do, so it probably exaggerates differences between layers. The slab's free faces can set its gap. The melt's height is fixed by an assumed volume for each oxide, which the added thickness mostly repeats.", "note": "This is one small glass. Its step scatters from glass to glass by 0.6 to 1.2 V, depending on the layer, so only the mean of many is a prediction. A state's shares are as the DFT code divides it among the atoms, and another division would give other shares.", "zero_of_the_shifts": "The blank only adds HfO₂ to HfO₂, which should shift nothing, yet its vacuum step lies 0.26 ± 0.05 V from that of the stack with no layer, for an unknown cause. So the zero of these shifts is unsure by about that much, and those from the blank were mostly more negative than the measured ones.", "threshold_shift_of_all_cells_V": {"mean": -0.705, "standard_error": 0.079, "cells": 128, "mean_from_the_stack_with_no_layer": -0.441}, "r2SCAN": {"vacuum_step_hafnia_less_silica_eV": -0.978, "slab_gap_eV": 4.207, "highest_filled_state_shares": {"O": 0.94, "Si": 0.01, "Hf": 0.04, "Mg": 0.01, "Ba": 0.0}, "lowest_empty_state_shares": {"O": 0.5, "Si": 0.02, "Hf": 0.27, "Mg": 0.18, "Ba": 0.02}, "threshold_shift_V": -0.192, "largest_force_left_eV_per_angstrom": 0.086, "dopants": {"Ba": {"effective_coordination_number": 6.35, "oxygen_bond_angstrom": 2.756, "share_of_its_oxygens_on_Si": 0.67, "share_of_its_oxygens_on_Hf": 0.53}, "Mg": {"effective_coordination_number": 4.03, "oxygen_bond_angstrom": 1.983, "share_of_its_oxygens_on_Si": 0.63, "share_of_its_oxygens_on_Hf": 0.58}}, "Si_O_Si_bridges": 40, "oxygens_on_one_Si": 16, "O_O_bonds": 0}, "structure_from_the_learned_potentials": {"cell_angstrom": [10.5, 10.5, 28.0], "elements": "O O O O O Si Si O O O O O O O Si O O Si O O O Si Si Si Si O O Si O O O Si O Si O O O O O O O Si O O O Si O Si O O Si Si O O Si O Si O O Si Si O O O Si O Si O O Si O Si Hf Hf Hf Hf Hf O O O O Hf O O Hf O Hf Hf Hf O O O O Hf O Hf O O O O O O O O O O O O O O O Hf Hf O Hf O Hf O O O Hf O Hf O O O O Hf O Hf O Hf Hf Hf O O O O O O O O O Hf Mg O Mg O Ba Mg O Mg O Mg Mg O Ba O O O", "tags": "1110111100111110000111101000101100000110110110000100000100101100011000012121212121222121221112221112222122112112122122121111221111112122122122111111111111111111", "positions_angstrom": [[2.388, 6.263, 12.511], [2.485, 7.672, 10.417], [2.167, 4.443, 9.968], [6.349, 4.383, 5.705], [6.93, 8.972, 9.217], [3.428, 7.212, 11.75], [0.762, 6.522, 15.127], [3.776, 8.537, 12.573], [3.03, 7.819, 6.057], [0.044, 4.913, 8.435], [0.01, 0.278, 9.896], [7.112, 4.959, 11.089], [7.816, 10.066, 11.564], [7.952, 2.99, 12.342], [5.35, 8.603, 15.544], [4.617, 9.996, 6.225], [5.6, 1.878, 5.711], [1.66, 4.864, 8.491], [2.139, 3.711, 7.459], [3.265, 3.632, 12.264], [7.425, 7.459, 11.314], [2.782, 3.132, 10.83], [2.498, 8.929, 9.371], [7.954, 4.515, 5.969], [6.352, 6.331, 10.766], [3.749, 8.804, 8.406], [10.024, 2.492, 7.391], [2.183, 3.877, 5.838], [4.847, 6.49, 11.318], [4.959, 3.397, 7.784], [3.455, 0.992, 13.293], [7.634, 3.448, 10.814], [3.728, 3.622, 5.408], [8.817, 10.15, 6.105], [9.662, 0.844, 5.373], [1.021, 2.878, 5.243], [1.15, 9.013, 8.404], [6.238, 1.607, 13.743], [6.328, 6.428, 9.151], [2.187, 6.271, 7.896], [8.991, 3.401, 9.873], [7.06, 2.993, 13.779], [5.723, 0.973, 8.184], [9.373, 8.509, 9.901], [2.557, 10.302, 10.199], [6.803, 7.678, 8.256], [1.872, 5.429, 5.43], [10.202, 9.527, 8.888], [5.679, 7.827, 7.087], [3.982, 9.452, 15.353], [5.149, 3.364, 6.156], [10.038, 2.383, 5.763], [9.385, 9.998, 7.606], [8.171, 4.303, 7.584], [5.798, 0.552, 6.602], [3.938, 2.399, 9.923], [9.48, 3.697, 8.332], [8.848, 3.365, 5.223], [1.539, 2.082, 10.995], [4.233, 8.568, 6.892], [7.849, 8.88, 10.568], [6.496, 2.658, 9.994], [7.244, 10.468, 6.222], [8.555, 5.945, 5.452], [9.135, 7.288, 6.172], [2.366, 6.377, 15.373], [5.262, 2.335, 8.992], [8.223, 7.359, 7.531], [0.26, 7.228, 6.349], [1.817, 6.752, 6.385], [8.934, 8.699, 5.37], [1.258, 0.488, 10.944], [1.047, 1.32, 22.341], [5.386, 4.877, 18.643], [3.642, 3.07, 21.256], [10.222, 8.29, 18.541], [8.89, 6.57, 21.233], [4.221, 10.147, 19.084], [2.525, 4.818, 20.96], [6.285, 6.649, 18.566], [7.77, 4.821, 20.948], [2.9, 3.12, 17.03], [5.013, 3.074, 22.73], [7.455, 10.064, 22.766], [6.307, 1.318, 22.352], [1.098, 6.721, 18.995], [3.643, 6.572, 21.253], [7.803, 2.998, 17.406], [8.888, 10.07, 21.232], [2.199, 3.067, 22.777], [9.04, 6.602, 19.029], [0.407, 5.059, 14.404], [6.009, 8.969, 17.086], [6.307, 4.82, 22.35], [10.257, 3.069, 22.708], [1.051, 4.817, 22.343], [1.08, 9.814, 18.285], [0.295, 6.778, 16.698], [5.89, 4.112, 13.904], [5.052, 1.326, 20.771], [5.052, 8.32, 20.769], [7.456, 6.57, 22.764], [2.198, 6.57, 22.77], [3.237, 8.277, 17.508], [7.771, 8.319, 20.945], [10.299, 1.323, 20.751], [6.516, 3.106, 19.012], [9.235, 4.471, 16.978], [10.3, 8.324, 20.753], [6.419, 4.423, 16.863], [3.954, 1.33, 17.006], [6.309, 8.317, 22.348], [7.794, 10.298, 16.3], [7.455, 3.071, 22.766], [1.051, 8.321, 22.341], [3.829, 6.468, 19.172], [3.64, 10.073, 21.252], [5.011, 10.073, 22.724], [1.068, 10.175, 12.338], [2.196, 10.07, 22.774], [2.648, 10.219, 16.975], [1.473, 4.447, 17.656], [5.177, 1.457, 18.646], [6.639, 1.23, 17.261], [10.258, 6.571, 22.707], [5.011, 6.571, 22.729], [9.355, 3.052, 19.065], [4.942, 8.166, 18.67], [8.752, 0.096, 14.63], [2.436, 6.391, 17.501], [1.469, 1.697, 17.449], [10.302, 5.027, 18.626], [8.888, 3.07, 21.233], [10.37, 1.112, 18.57], [2.524, 1.322, 20.958], [10.3, 4.818, 20.755], [5.334, 7.003, 15.419], [2.526, 8.323, 20.96], [5.05, 4.824, 20.77], [1.507, 10.067, 15.37], [10.255, 10.076, 22.706], [7.771, 1.319, 20.955], [9.153, 8.894, 16.785], [2.711, 9.875, 13.62], [10.234, 9.432, 14.957], [0.102, 7.666, 14.197], [5.025, 5.021, 15.432], [8.109, 3.103, 15.026], [0.013, 6.751, 11.733], [4.401, 2.588, 13.599], [3.318, 3.571, 15.108], [9.856, 3.736, 15.292], [3.959, 4.993, 17.173], [7.256, 0.008, 13.314], [2.448, 4.763, 13.734], [3.898, 3.064, 18.98], [7.803, 6.619, 16.376], [9.151, 10.025, 19.16], [9.139, 1.361, 17.04], [6.611, 9.285, 14.763]]}, "structure_after_r2SCAN": {"cell_angstrom": [10.5, 10.5, 28.0], "elements": "O O O O O Si Si O O O O O O O Si O O Si O O O Si Si Si Si O O Si O O O Si O Si O O O O O O O Si O O O Si O Si O O Si Si O O Si O Si O O Si Si O O O Si O Si O O Si O Si Hf Hf Hf Hf Hf O O O O Hf O O Hf O Hf Hf Hf O O O O Hf O Hf O O O O O O O O O O O O O O O Hf Hf O Hf O Hf O O O Hf O Hf O O O O Hf O Hf O Hf Hf Hf O O O O O O O O O Hf Mg O Mg O Ba Mg O Mg O Mg Mg O Ba O O O", "tags": "1110111100111110000111101000101100000110110110000100000100101100011000012121212121222121221112221112222122112112122122121111221111112122122122111111111111111111", "positions_angstrom": [[2.418, 6.218, 12.359], [2.485, 7.617, 10.323], [2.156, 4.438, 9.962], [6.349, 4.383, 5.705], [6.93, 8.974, 9.197], [3.468, 7.141, 11.607], [0.924, 6.613, 14.849], [3.892, 8.478, 12.361], [3.03, 7.819, 6.057], [0.044, 4.913, 8.435], [0.011, 0.261, 9.919], [7.265, 4.983, 11.05], [7.906, 10.13, 11.419], [8.018, 2.905, 12.244], [5.68, 8.759, 15.287], [4.617, 9.996, 6.225], [5.6, 1.878, 5.711], [1.66, 4.864, 8.491], [2.139, 3.711, 7.459], [3.348, 3.65, 12.172], [7.399, 7.49, 11.303], [2.802, 3.114, 10.786], [2.49, 8.922, 9.355], [7.954, 4.515, 5.969], [6.402, 6.305, 10.739], [3.749, 8.804, 8.406], [10.024, 2.492, 7.391], [2.183, 3.877, 5.838], [4.869, 6.362, 11.227], [4.959, 3.397, 7.784], [3.802, 1.012, 12.776], [7.664, 3.438, 10.762], [3.728, 3.622, 5.408], [8.817, 10.15, 6.105], [9.662, 0.844, 5.373], [1.021, 2.878, 5.243], [1.15, 9.013, 8.404], [6.38, 1.669, 13.818], [6.368, 6.405, 9.128], [2.187, 6.271, 7.896], [9.023, 3.343, 9.846], [7.191, 3.055, 13.7], [5.723, 0.973, 8.184], [9.391, 8.467, 9.867], [2.545, 10.273, 10.22], [6.803, 7.678, 8.256], [1.872, 5.429, 5.43], [10.202, 9.527, 8.888], [5.679, 7.827, 7.087], [4.343, 9.652, 15.038], [5.149, 3.364, 6.156], [10.038, 2.383, 5.763], [9.385, 9.998, 7.606], [8.171, 4.303, 7.584], [5.798, 0.552, 6.602], [3.899, 2.351, 9.85], [9.48, 3.697, 8.332], [8.848, 3.365, 5.223], [1.528, 2.104, 10.978], [4.233, 8.568, 6.892], [7.878, 8.87, 10.526], [6.464, 2.704, 9.986], [7.244, 10.468, 6.222], [8.555, 5.945, 5.452], [9.135, 7.288, 6.172], [2.54, 6.455, 15.072], [5.255, 2.332, 8.977], [8.223, 7.359, 7.531], [0.26, 7.228, 6.349], [1.817, 6.752, 6.385], [8.934, 8.699, 5.37], [1.266, 0.508, 10.939], [1.326, 1.472, 22.047], [5.632, 5.039, 18.354], [3.92, 3.223, 20.962], [10.474, 8.441, 18.248], [9.169, 6.723, 20.939], [4.457, 10.289, 18.793], [2.804, 4.971, 20.666], [6.531, 6.803, 18.263], [8.049, 4.974, 20.654], [3.149, 3.241, 16.826], [5.291, 3.227, 22.435], [7.733, 10.217, 22.472], [6.585, 1.471, 22.058], [1.362, 6.874, 18.69], [3.921, 6.724, 20.959], [8.046, 3.154, 17.168], [9.167, 10.222, 20.938], [2.478, 3.22, 22.483], [9.302, 6.757, 18.751], [0.538, 5.107, 14.209], [6.263, 9.132, 16.826], [6.586, 4.972, 22.055], [10.536, 3.222, 22.414], [1.33, 4.97, 22.049], [1.342, 9.953, 18.003], [0.514, 6.9, 16.426], [6.035, 4.186, 13.686], [5.331, 1.479, 20.477], [5.331, 8.473, 20.475], [7.734, 6.723, 22.47], [2.476, 6.723, 22.476], [3.498, 8.413, 17.166], [8.05, 8.472, 20.651], [10.578, 1.476, 20.457], [6.754, 3.265, 18.747], [9.475, 4.619, 16.734], [10.578, 8.476, 20.459], [6.666, 4.576, 16.595], [4.252, 1.469, 16.728], [6.587, 8.47, 22.054], [8.169, 10.456, 16.009], [7.734, 3.224, 22.472], [1.33, 8.474, 22.046], [4.077, 6.614, 18.867], [3.919, 10.226, 20.958], [5.29, 10.226, 22.43], [1.142, 10.27, 12.388], [2.475, 10.223, 22.479], [2.898, 10.371, 16.713], [1.721, 4.573, 17.401], [5.461, 1.585, 18.36], [6.997, 1.324, 17.074], [10.537, 6.724, 22.413], [5.29, 6.724, 22.435], [9.612, 3.182, 18.792], [5.188, 8.312, 18.373], [9.068, 0.303, 14.308], [2.676, 6.533, 17.191], [1.758, 1.8, 17.19], [10.558, 5.188, 18.348], [9.167, 3.223, 20.939], [10.631, 1.262, 18.291], [2.802, 1.475, 20.664], [10.578, 4.971, 20.461], [5.596, 7.164, 15.146], [2.805, 8.476, 20.666], [5.328, 4.977, 20.476], [1.813, 10.188, 15.07], [10.534, 10.228, 22.412], [8.049, 1.472, 20.66], [9.345, 9.002, 16.593], [3.086, 9.959, 13.399], [10.635, 9.726, 14.085], [0.25, 7.722, 13.883], [5.295, 5.203, 15.188], [8.301, 3.242, 14.86], [0.055, 6.455, 11.542], [4.548, 2.621, 13.459], [3.461, 3.573, 14.894], [10.129, 3.666, 15.167], [4.197, 5.131, 16.868], [7.464, 0.2, 13.135], [2.575, 4.787, 13.623], [4.168, 3.209, 18.714], [8.1, 6.775, 16.077], [9.412, 10.215, 18.865], [9.497, 1.597, 16.687], [6.983, 9.366, 14.519]]}, "run_times": ["melt and quench of 2 cells with the learned potential PET-MAD, 64 runs (160 atoms): 1,922 to 4,741 s each on 4 vCPUs (AMD EPYC, Intel Xeon).", "r²SCAN relaxation, 128 runs (160 atoms): 96 to 1,049 s each on 16 vCPUs (AMD EPYC, Intel Xeon).", "HSE06 single point, 4 runs (160 atoms): 416 to 700 s each on 16 vCPUs (AMD EPYC, Intel Xeon)."]}